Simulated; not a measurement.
{"formula": "AcAuAsH", "space_group": "P3m1", "property": "band gap", "method": {"name": "HSE06, without phonons or spin–orbit coupling, but for the values that name the coupling", "program": "dft", "known_error": "In our tests on 27 semiconductors to which it gave under 1 eV, HSE06 missed the measured gap by 0.2 eV on average."}, "notes": ["The change that spin–orbit coupling makes to the gap is from HSE06 made self-consistent with it."], "structure": {"cell": {"a": 4.458, "c": 4.678}, "sites": [["Ac", "1a", 0, 0, 0], ["Au", "1b", "1/3", "2/3", 0.4584], ["As", "1c", "2/3", "1/3", 0.5782], ["H", "1b", "1/3", "2/3", 0.0676]], "relaxed_in": "r²SCAN", "starting_structure": "a calculated one from the Alexandria database"}, "values": {"band_gap_eV": 0.41, "gap_type": "indirect", "valence_top_at": "A", "conduction_bottom_at": "Γ", "least_direct_gap_eV": 1.01, "least_direct_gap_at": "A", "band_gap_with_spin_orbit_eV": 0.36, "least_direct_gap_with_spin_orbit_eV": 0.95}, "ground_state": {"method": "r²SCAN", "program": "dft", "energy_above_hull_meV_per_atom": 0, "band_gap_eV": 0.15, "band_gap_with_spin_orbit_eV": 0.12, "magnetic_order": "none"}, "run_times": {"this_property": ["HSE06 single point with band energies (4 atoms, 180 k-points, bands at 3 k-points): 23 s on 16 vCPUs (AMD EPYC).", "HSE06 single point (4 atoms, 4×4×4 k-mesh): 9 s on 16 vCPUs (AMD EPYC).", "HSE06+SOC single point (4 atoms, 4×4×4 k-mesh): 93 s on 16 vCPUs (AMD EPYC).", "Together these used 33 vCPU-minutes."]}}